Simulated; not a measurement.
{"formula": "Ba5P2O2", "space_group": "Ima2", "property": "point defect", "of": {"defect": "O vacancy", "site": ["O", "4a", 0, 0, 0.4008]}, "method": {"name": "r²SCAN+rVV10 supercell at one k-point, searched from several starting structures in PBEsol, relaxed in VASP, given its energies by single points in our DFT code, corrected for its size, and set against HSE06's band edges", "program": "VASP 6.6.1 for the supercells' structures, with our DFT code for their energies, our DFT code for the band edges and the permittivity, and pydefect 0.10.1 for the correction", "known_error": "Seven anion vacancies' levels were 0.6 eV from measured ones on average; formation energies were 0.5 eV off for Schottky and Frenkel pairs, nearly all in halides, and a like calculation of neutral oxygen vacancies was 0.8 eV off. All those tests but the oxygen vacancies' had VASP's energies for the supercells, and not our DFT code's. The cells weren't relaxed again in our DFT code, which would usually change the energies only slightly. A capture's relaxation and emission peak are more sensitive to that."}, "notes": ["The remaining notes are on the crystal's structure and ground state.", "The gap in r²SCAN+rVV10 is typically 20 to 30% too narrow, by our tests."], "caution": "Some of these results are doubtful; see the notes after them.", "structure": {"cell": {"a": 20.496, "b": 7.504, "c": 7.192}, "sites": [["Ba", "4b", 0.25, 0.1206, 0], ["Ba", "8c", 0.0138, 0.2443, 0.1445], ["Ba", "8c", 0.1409, 0.5624, 0.9267], ["P", "8c", 0.1085, 0.5199, 0.3866], ["O", "4a", 0, 0, 0.4008], ["O", "4b", 0.25, 0.0676, 0.3553]], "relaxed_in": "r²SCAN+rVV10", "starting_structure": "a calculated one from the Alexandria database"}, "values": {"host_band_gap_eV": 1.87, "stable_charges": [2, 1, 0, -1], "transition_levels": [{"charges": "+2/+1", "above_valence_band_eV": 0.52, "below_conduction_band_eV": 1.34}, {"charges": "+1/0", "above_valence_band_eV": 1.49, "below_conduction_band_eV": 0.38}, {"charges": "0/-1", "above_valence_band_eV": 1.76, "below_conduction_band_eV": 0.11}], "formation_energy_with_fermi_level_at_valence_band_top_eV": {"+2": -1.45, "+1": -0.93, "0": 0.56, "-1": 2.31}, "formation_energy_with_fermi_level_in_mid_gap_eV": 0.0, "growth_for_these_energies": {"favours_the_defect": "most", "chemical_potentials_from_elements_at_0_K_eV": {"O": -5.66}, "in_equilibrium_with": ["the phases into which the crystal would decompose, in its place", "elemental Ba", "solid BaO from the Materials Project"]}, "opposite_growth": {"chemical_potentials_from_elements_at_0_K_eV": {"O": -4.49}, "in_equilibrium_with": ["the phases into which the crystal would decompose, in its place", "solid BaO from the Materials Project", "solid Ba₄P₂O from the Materials Project", "solid Ba₅P₄ from the Materials Project"], "adds_to_formation_energy_eV": 1.17}, "unpaired_electrons": {"+2": 0, "+1": 1, "0": 2, "-1": 1}, "capture_of_a_carrier": {"charge_before": 2, "captures": "electron", "zero_phonon_line_eV": 1.34, "relaxation_energy_eV": 0.38, "mean_phonon_energy_meV": 30, "huang_rhys_factor": null, "classical_barrier_to_nonradiative_capture_eV": null, "emission_peak_if_radiative_eV": 0.96, "emission_width_at_300_K_eV": 0.35}}, "ground_state": {"method": "r²SCAN+rVV10", "program": "our DFT code", "energy_above_hull_meV_per_atom": 20, "magnetic_order": "none"}, "notes_on_the_results": {"notes": ["Charges from +2 to −2 were calculated, in a supercell of 54 atoms whose images lie 10.4 Å apart. There, at one mean-value k-point, away from Γ, VASP relaxed 14 defect structures with PBEsol, and then, with r²SCAN+rVV10, the best at each charge that the defect held. A relaxation stops, often at its first step in the second functional, once it is predicted to gain under 4 meV more in the first or 8 meV in the second, and that gain is counted. One that runs out of steps may have up to 50 meV left. The size correction (after Kumagai and Oba) uses a static permittivity taken as 19 to 21 by axis. In our DFT code's perturbation theory with r²SCAN a polar vibration is too near zero in frequency to fix the permittivity, and that vibration is taken as real and very soft. Of two sites it is on the one that is lowest at a charge of +2, by 0.00 eV in PBEsol. Its other charges were started only there, and on another site its levels may differ.", "Aligned by the mean electrostatic potential, HSE06's valence-band top lies 0.27 eV below r²SCAN+rVV10's, and its conduction-band bottom 0.20 eV above r²SCAN+rVV10's, whose gap is 1.39 eV with the supercell's settings. Unless it is said below, a deep level stays put while those edges move, so its depth changes by that edge's shift.", "The formation energies and levels are from single points in our DFT code with r²SCAN+rVV10, at the same k-point, on the structures that VASP relaxed: the perfect cell's and the defect's at charges of +2, +1, 0, −1 and −2. The elements' energies are our DFT code's too, as the chemical potentials are. The structures, the spins, the orbitals that decide which states count and the relaxation that follows a capture are VASP's. So are r²SCAN's own gap and band edges above.", "At a charge of +2, its 6 nearest Ba (at first 2.61 to 2.93 Å away) move about 0.15 Å outwards. At a charge of +1, with one unpaired electron and 82% of the atoms' spin on six Ba, its 6 nearest Ba (at first 2.61 to 2.93 Å away) move about 0.1 Å outwards. At a charge of 0, with two unpaired electrons and 68% of the atoms' spin on six Ba, its 6 nearest Ba (at first 2.61 to 2.93 Å away) move by up to 0.4 Å outwards. At a charge of −1, with one unpaired electron and 34% of the atoms' spin on one Ba, its 6 nearest Ba (at first 2.61 to 2.93 Å away) move by up to 0.4 Å outwards and 0.1 Å inwards.", "These energies put the crystal 20 meV per atom above its competing phases of other formulas, which is within the functional's error, so it is taken as level with them, which narrows the chemical potentials' range or fixes them.", "At a charge of +2 the defect can capture an electron from the conduction-band bottom, which frees 1.34 eV. The atoms then move, by 4.1 amu^½ Å in mass-weighted distance, and give 0.38 eV to phonons, so the emission peaks at 0.96 eV. Of that relaxation, 0.17 eV is the correction for the cell's size, mostly for the ions' polarisation beyond it. The motion and its forces are only those within the cell. By the forces that set off that motion, the phonons' mean energy is 30 meV. That makes the band 0.25 eV wide at half its height in the cold, and 0.35 eV at 300 K. The classical barrier to capture and the Huang–Rhys factor are too sensitive to the small forces that were left on the initial structure to be given. Any error in HSE06's gap passes into these energies. Stiff modes rule the phonons' mean energy, so a Huang–Rhys factor made from it would be a lower bound. In our tests in GaN, this method's emission peaks were 0.15 to 0.9 eV too low.", "These numbers aren't settled, and are only for information. With the Fermi level at the valence-band top, the formation energy came out at 4.59 eV at a charge of −2.", "O₂ is taken as no richer than at 1000 K and 1 bar, and all else is at 0 K. With the Fermi level less than 0.93 eV above the valence-band top its energy is below zero, so it would form until it had pushed the Fermi level back.", "The level (0/−1) lies inside r²SCAN's own conduction band, and would leave the gap if it moved with that edge to HSE06's. The level (0/−1) lies so near the conduction-band bottom that the charge −1 may not be stable. Each charge's spin was chosen at a k-point that splits degenerate levels, and in PBEsol unless another came close there, so a higher one may be the true one."]}, "run_times": {"this_property": ["Our DFT code, r²SCAN single point, 2 runs (18 atoms): 23 s (24 k-points) and 48 s (72 k-points) on 4 vCPUs (AMD EPYC).", "Our DFT code, r²SCAN single point with band energies, 3 runs (18 atoms, 24 k-points): from 12 s (bands at 27 k-points) to 18 s (bands at 46 k-points) on 16 vCPUs (AMD EPYC), summing to 43 s.", "Our DFT code, HSE06 single point with band energies (18 atoms, 32 k-points, bands at 1 k-point): 2.2 min on 32 vCPUs (Intel Xeon).", "Our DFT code, r²SCAN single point with band energies (18 atoms, 32 k-points, bands at 4 k-points): 41 s on 4 vCPUs (Intel Xeon).", "Our DFT code, r²SCAN DFPT Γ-point phonons, permittivity and Born charges with their ground state (18 atoms, 32 k-points, further k-points of its own for the field's response): 1.9 min on 16 vCPUs (Intel Xeon).", "Our DFT code, r²SCAN DFPT Γ-point phonons with their ground state (18 atoms, 120 k-points): 3.6 min on 16 vCPUs (Intel Xeon).", "pydefect, finite-size charge corrections, 18 runs: 2 to 3 s each on 4 vCPUs (AMD EPYC), summing to 46 s.", "Our DFT code, r²SCAN+rVV10 single point, 6 runs (1 k-point): from 43 s (54 atoms) to 3.5 min (53 atoms, spin-polarised, charged cell) on 4 vCPUs (Intel Xeon), summing to 9.4 min.", "Our DFT code, r²SCAN+rVV10 single point with band energies (18 atoms, 32 k-points, bands at 4 k-points): 53 s on 4 vCPUs (Intel Xeon).", "Its runs, timed or not, include those on the perfect crystal, and any on an element, but not those behind its hull of competing phases."]}}